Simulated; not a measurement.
{"material": "amorphous Ti₀.₉B₀.₁O₁.₉₅ on GaN", "family": "amorphous insulators on GaN and silicon carbide", "design": {"channel": "GaN", "host": "Ti", "guest": "B", "share": 0.1, "nitrogen": 0}, "what": "one cell of amorphous Ti₀.₉B₀.₁O₁.₉₅", "formula": "Ti32B4O70", "method": "Quenched from the melt with the learned potential PET-MAD, which also gave the vibrations, and relaxed with its cell in r²SCAN (our DFT code). The gap with vibrations is from one snapshot, so its difference from the gap at rest is noisy. A gap is at Γ. It passes over one filled level for every 20 anions, and up to as many empty ones that are spread over fewer than ten atoms. The number of empty levels that are passed over is 1 in r²SCAN, 0 in HSE06, and in dielectric-dependent PBE0 0 at rest and 0 in the snapshot. So those four gaps may not all end on the same level. With no empty level passed over in each, and the same filled ones, the gaps would be 3.48, 4.69, 5.66 and 5.30 eV. Our DFT code is version 0.2.0, and VASP is version 6.6.1, in our patched build r10. PET-MAD gives forces in two ways, as the gradient of its energy and by a quicker direct prediction, which needn't agree with it. This cell was quenched with the gradient, and the glasses in the method's own check against measurements with the direct forces. The optical permittivity is from r²SCAN in VASP.", "check_against_measurements": {"summary": "Barriers for holes were compared with 18 photoemission values from three groups, mostly of simple oxides on GaN. A change of insulator within one group's values was 0.63 eV off, against 1.03 eV for predicting no change, but among the metal oxides alone it was hardly better than predicting no change. Barriers for electrons failed the same check (1.6 eV off, no better than no change), and oxynitrides, the interface's own dipole and the other properties are unchecked.", "properties": {"barrier for holes": {"bar": "missed, with an error in a change of 0.63 eV, where 0.5 was allowed and predicting no change gives 1.03", "least_change_taken_as_resolved": "0.65 eV"}}, "failed": {"barrier for electrons": "an error in a change of 1.63 eV, against a bar of 0.50 and 1.60 for predicting no change"}}, "known_limit": "Against 12 measured cases on GaN and SiC, ten of this method's conduction edges were within about 0.8 eV, as often high as low. MgO's was about 3 eV too low, and that of an oxide of Al and Ti 1.5 eV too high. So a change in the barrier for electrons between insulators was no better than predicting none.", "caveats": ["By our own rule, a cell is partly crystallised if its cations' strongest Bragg peak is over half a perfect crystal's. Glassy ones have 0.15 to 0.4 of it, and some lie between.", "The hybrid's gaps of these glasses can miss those of real films by about 2 eV either way. Silica's is 9.9 eV against a measured 8.9 (Afanas'ev and Stesmans, 2000), and MgO's barriers on GaN are 2.3 eV for holes and 0.1 for electrons, against a measured 1.2 and 2.8 (Supardan and colleagues, 2019)."], "quench_ps": 14.1, "partly_crystallised": false, "density_g_cm3": 2.685, "optical_permittivity_zz": 3.7, "gap_ev": {"r2scan": 3.583, "hse06": 4.694, "dielectric_dependent_pbe0": 5.662, "dielectric_dependent_pbe0_with_vibrations": 5.297}, "cations": {"B": {"anions_around": 3.0, "median_bond_angstrom": 1.371}, "Ti": {"anions_around": 4.812, "median_bond_angstrom": 1.856}}, "largest_force_left_ev_angstrom": 0.05, "structure_from_learned_potential": {"lattice_angstrom": [[11.909, 0.0, 0.0], [0.0, 11.909, 0.0], [0.0, 0.0, 11.909]], "sites_fractional": [["Ti", 0.1734, 0.4415, 0.6592], ["Ti", 0.0127, 0.4318, 0.8931], ["B", 0.9762, 0.5376, 0.2724], ["O", 0.1954, 0.3101, 0.7418], ["O", 0.276, 0.8839, 0.6729], ["Ti", 0.9943, 0.9656, 0.6537], ["O", 0.4309, 0.9931, 0.4271], ["Ti", 0.1434, 0.7196, 0.3249], ["O", 0.2917, 0.0952, 0.336], ["O", 0.9095, 0.0119, 0.5052], ["O", 0.9281, 0.8635, 0.0847], ["O", 0.8054, 0.1635, 0.8141], ["O", 0.2852, 0.6248, 0.3341], ["Ti", 0.1783, 0.7756, 0.5749], ["O", 0.7424, 0.742, 0.5988], ["O", 0.7717, 0.2133, 0.0462], ["O", 0.5459, 0.2004, 0.9952], ["O", 0.0811, 0.513, 0.7651], ["O", 0.151, 0.7204, 0.7238], ["Ti", 0.5126, 0.3098, 0.889], ["O", 0.8946, 0.3874, 0.9991], ["Ti", 0.8923, 0.2197, 0.7083], ["O", 0.2739, 0.4494, 0.1578], ["O", 0.1326, 0.3761, 0.9641], ["O", 0.2598, 0.1083, 0.7347], ["Ti", 0.425, 0.6185, 0.8587], ["Ti", 0.0467, 0.6659, 0.8285], ["Ti", 0.3355, 0.5979, 0.4847], ["O", 0.5214, 0.654, 0.9671], ["B", 0.0905, 0.329, 0.4427], ["Ti", 0.7953, 0.7907, 0.7297], ["O", 0.8245, 0.897, 0.3015], ["O", 0.6667, 0.3467, 0.8745], ["O", 0.1427, 0.357, 0.3465], ["O", 0.6554, 0.5394, 0.6231], ["O", 0.4898, 0.5875, 0.5039], ["Ti", 0.2655, 0.4371, 0.0066], ["O", 0.9171, 0.7062, 0.7725], ["O", 0.8097, 0.1679, 0.3427], ["Ti", 0.666, 0.7044, 0.9735], ["Ti", 0.2132, 0.8575, 0.815], ["O", 0.129, 0.9959, 0.0519], ["O", 0.7066, 0.7633, 0.1086], ["O", 0.6742, 0.3417, 0.3834], ["Ti", 0.6502, 0.1365, 0.0875], ["Ti", 0.1876, 0.9955, 0.3944], ["O", 0.7559, 0.5844, 0.9692], ["Ti", 0.5177, 0.5048, 0.652], ["O", 0.2955, 0.5603, 0.9269], ["O", 0.2746, 0.2483, 0.5414], ["Ti", 0.8434, 0.5159, 0.0714], ["O", 0.9126, 0.4698, 0.3398], ["O", 0.7434, 0.4625, 0.1748], ["O", 0.2099, 0.8438, 0.4108], ["O", 0.0187, 0.1359, 0.6767], ["Ti", 0.2914, 0.2205, 0.8381], ["Ti", 0.4131, 0.8009, 0.6829], ["O", 0.4403, 0.223, 0.7919], ["O", 0.1082, 0.7756, 0.9317], ["O", 0.7078, 0.5895, 0.3905], ["O", 0.5904, 0.7981, 0.4492], ["O", 0.8594, 0.9281, 0.7113], ["O", 0.3554, 0.7657, 0.8299], ["Ti", 0.7549, 0.4586, 0.3272], ["O", 0.0384, 0.2269, 0.4512], ["Ti", 0.3972, 0.3133, 0.4824], ["Ti", 0.2292, 0.4747, 0.2974], ["O", 0.0849, 0.9368, 0.77], ["O", 0.146, 0.7814, 0.1848], ["O", 0.9172, 0.3438, 0.7959], ["O", 0.4918, 0.3624, 0.5838], ["O", 0.0344, 0.848, 0.5582], ["Ti", 0.0773, 0.8518, 0.0669], ["O", 0.1613, 0.0399, 0.5367], ["Ti", 0.1773, 0.1646, 0.6279], ["B", 0.3956, 0.094, 0.3857], ["O", 0.4839, 0.4705, 0.8098], ["Ti", 0.9446, 0.8942, 0.3947], ["O", 0.3431, 0.4374, 0.4044], ["Ti", 0.6568, 0.1852, 0.37], ["O", 0.9998, 0.7552, 0.3611], ["O", 0.6984, 0.7858, 0.8495], ["O", 0.0923, 0.3958, 0.5395], ["Ti", 0.9, 0.1581, 0.4601], ["O", 0.9915, 0.571, 0.9484], ["O", 0.8279, 0.2344, 0.5715], ["Ti", 0.7904, 0.8824, 0.1509], ["O", 0.3465, 0.7384, 0.5533], ["O", 0.27, 0.9514, 0.9221], ["O", 0.049, 0.9867, 0.3298], ["O", 0.7061, 0.9925, 0.0907], ["O", 0.3627, 0.3346, 0.9509], ["O", 0.935, 0.5829, 0.175], ["O", 0.304, 0.5072, 0.6192], ["B", 0.21, 0.032, 0.9779], ["O", 0.0891, 0.5618, 0.293], ["O", 0.459, 0.1922, 0.4], ["Ti", 0.5577, 0.9382, 0.4976], ["O", 0.4835, 0.6589, 0.7122], ["O", 0.6073, 0.1588, 0.2317], ["O", 0.2303, 0.1425, 0.9561], ["Ti", 0.7947, 0.2853, 0.9141], ["O", 0.6446, 0.0618, 0.4673], ["O", 0.1647, 0.6452, 0.5043], ["Ti", 0.6425, 0.6595, 0.5063], ["O", 0.5175, 0.9049, 0.6438]]}, "structure_after_r2scan": {"lattice_angstrom": [[11.815, -0.217, -0.108], [-0.217, 12.002, 0.322], [-0.108, 0.322, 11.766]], "sites_fractional": [["Ti", 0.1689, 0.448, 0.6601], ["Ti", 0.009, 0.4245, 0.8946], ["B", 0.9742, 0.5376, 0.2732], ["O", 0.1914, 0.3124, 0.7371], ["O", 0.2828, 0.8843, 0.6703], ["Ti", 0.9993, 0.9631, 0.6498], ["O", 0.4381, 0.9961, 0.4217], ["Ti", 0.1395, 0.7212, 0.3299], ["O", 0.2963, 0.1039, 0.3367], ["O", 0.9128, 0.0115, 0.4974], ["O", 0.9228, 0.8588, 0.0798], ["O", 0.7964, 0.1502, 0.8304], ["O", 0.2846, 0.6321, 0.3352], ["Ti", 0.1806, 0.7804, 0.5751], ["O", 0.7451, 0.7509, 0.5945], ["O", 0.7692, 0.2082, 0.0593], ["O", 0.5416, 0.1942, 0.9969], ["O", 0.0733, 0.511, 0.7635], ["O", 0.1546, 0.718, 0.7251], ["Ti", 0.5122, 0.3108, 0.8907], ["O", 0.8864, 0.3849, 0.9982], ["Ti", 0.8887, 0.2008, 0.7211], ["O", 0.2772, 0.4581, 0.1566], ["O", 0.1278, 0.3662, 0.9689], ["O", 0.2564, 0.1121, 0.7301], ["Ti", 0.4259, 0.6132, 0.8596], ["Ti", 0.0449, 0.662, 0.8292], ["Ti", 0.3349, 0.606, 0.487], ["O", 0.5209, 0.6432, 0.9738], ["B", 0.0917, 0.336, 0.4428], ["Ti", 0.7938, 0.7933, 0.7297], ["O", 0.8226, 0.8961, 0.3005], ["O", 0.6684, 0.3448, 0.8698], ["O", 0.1395, 0.36, 0.3409], ["O", 0.6594, 0.5473, 0.6255], ["O", 0.4918, 0.5967, 0.5045], ["Ti", 0.2649, 0.428, 0.0068], ["O", 0.9154, 0.708, 0.7728], ["O", 0.8116, 0.189, 0.3464], ["Ti", 0.6654, 0.7026, 0.976], ["Ti", 0.2211, 0.8522, 0.817], ["O", 0.128, 0.9874, 0.0468], ["O", 0.7034, 0.7567, 0.1132], ["O", 0.6637, 0.3466, 0.3852], ["Ti", 0.6443, 0.1277, 0.0926], ["Ti", 0.1885, 0.9999, 0.3912], ["O", 0.7591, 0.59, 0.9647], ["Ti", 0.5203, 0.5097, 0.6546], ["O", 0.2898, 0.5497, 0.9161], ["O", 0.2767, 0.2524, 0.5356], ["Ti", 0.8423, 0.5128, 0.0679], ["O", 0.9077, 0.4698, 0.3434], ["O", 0.7374, 0.4644, 0.1734], ["O", 0.2107, 0.8503, 0.4095], ["O", 0.0167, 0.1277, 0.681], ["Ti", 0.29, 0.2199, 0.8321], ["Ti", 0.4185, 0.8014, 0.6827], ["O", 0.4399, 0.23, 0.7892], ["O", 0.1097, 0.7682, 0.9319], ["O", 0.7077, 0.5949, 0.3856], ["O", 0.5942, 0.8034, 0.4382], ["O", 0.8617, 0.9309, 0.7108], ["O", 0.3618, 0.763, 0.8327], ["Ti", 0.7488, 0.4644, 0.3279], ["O", 0.0412, 0.2325, 0.4672], ["Ti", 0.4034, 0.3192, 0.4797], ["Ti", 0.2298, 0.4822, 0.2956], ["O", 0.0926, 0.9283, 0.7656], ["O", 0.1449, 0.7809, 0.1838], ["O", 0.9191, 0.3263, 0.8005], ["O", 0.4909, 0.371, 0.5877], ["O", 0.0348, 0.8476, 0.555], ["Ti", 0.0729, 0.8443, 0.062], ["O", 0.1564, 0.0409, 0.5342], ["Ti", 0.172, 0.1666, 0.6179], ["B", 0.4021, 0.0993, 0.3867], ["O", 0.486, 0.4703, 0.8143], ["Ti", 0.9468, 0.8946, 0.3928], ["O", 0.3445, 0.4444, 0.4045], ["Ti", 0.6551, 0.1902, 0.3722], ["O", 0.9965, 0.7563, 0.3605], ["O", 0.6941, 0.7888, 0.8484], ["O", 0.0975, 0.4081, 0.5315], ["Ti", 0.8975, 0.1609, 0.4675], ["O", 0.9933, 0.5624, 0.9492], ["O", 0.8225, 0.2212, 0.5824], ["Ti", 0.7877, 0.8786, 0.1494], ["O", 0.3494, 0.7437, 0.5521], ["O", 0.2733, 0.9484, 0.9219], ["O", 0.0515, 0.9896, 0.3212], ["O", 0.698, 0.986, 0.09], ["O", 0.3612, 0.3304, 0.9524], ["O", 0.9361, 0.5815, 0.1704], ["O", 0.3046, 0.5132, 0.6238], ["B", 0.2123, 0.0252, 0.9746], ["O", 0.0876, 0.5649, 0.2979], ["O", 0.4667, 0.1965, 0.4074], ["Ti", 0.5652, 0.9376, 0.4915], ["O", 0.485, 0.6593, 0.7139], ["O", 0.6033, 0.1508, 0.2367], ["O", 0.234, 0.1364, 0.9534], ["Ti", 0.7902, 0.2759, 0.9191], ["O", 0.656, 0.0631, 0.4696], ["O", 0.1636, 0.6516, 0.5049], ["Ti", 0.6459, 0.6655, 0.4998], ["O", 0.5296, 0.9019, 0.6404]]}, "run_times": ["r²SCAN and HSE06 on the channel's crystal in our DFT code (4 atoms): 11 s on 16 vCPUs (Intel Xeon).", "melt and quench of the insulator on the channel with PET-MAD, 10 runs (289 atoms): 703 to 2,804 s each on 16 vCPUs (AMD EPYC, Intel Xeon).", "r²SCAN relaxation of the stack in our DFT code, 10 runs (379 atoms): 392 to 1,318 s each on 16 vCPUs (AMD EPYC, Intel Xeon).", "melt, quench and vibrations of the glass with PET-MAD, on its energy's gradient, 6 runs (106 atoms): 3,892 to 4,094 s each on 4 vCPUs (AMD EPYC).", "r²SCAN relaxation of the glass in our DFT code, 6 runs (106 atoms): 137 to 436 s each on 16 vCPUs (AMD EPYC, Intel Xeon).", "levels of the glass in our DFT code, once with HSE06 and twice with dielectric-dependent PBE0, 6 runs (106 atoms): 332 to 733 s each on 16 vCPUs (AMD EPYC, Intel Xeon)."]}